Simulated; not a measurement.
{"formula": "BiMn2O2(AsO4)", "space_group": "Pnma", "property": "electric field gradients and quadrupole couplings", "method": {"name": "r²SCAN+U (U = 1.7 eV on Mn)", "program": "dft", "known_error": "In our tests on 74 crystals, none a known magnet or with a U, 83 quadrupole couplings lay typically 10% from the measured ones, but small ones can be far off, and in four salts with nearly degenerate d orbitals Fe's Mössbauer splittings were mostly 1.6 to 3 times too large."}, "notes": ["The gradients are for atoms at rest. Vzz is the tensor's principal value of largest size. A coupling is the size of eQVzz/h, for the isotope's tabulated quadrupole moment Q (Stone, IAEA, INDC(NDS)-0833, 2021, and for Bi arXiv:2503.19488). A site's number counts its element's sites in the structure's order. The gradients are calculated with harder PAW data than usual, which can change the gradients at elements other than Bi by about a tenth.", "Spin–orbit coupling is left out, which can move the gradients at and beside Bi. In our tests it moved some heavy elements' by next to nothing, and Bi's in Bi₂Se₃ by over half.", "The gradients are those of the magnetic state, whose order, uneven filling of the orbitals or slight distortion can give a site a gradient or an asymmetry that the structure's symmetry forbids. Where it makes a site's atoms differ, the largest is given. An NQR line leaves out the hyperfine field of that order, which would split it.", "The remaining notes are on the crystal's structure and ground state.", "In our tests on oxides, the gap in r²SCAN with a U missed measured ones by 0.5 eV on average, and was about as often too wide as too narrow.", "With spin–orbit coupling a gap in r²SCAN+U is usually too narrow, so it needn't be nearer the real one than the gap without.", "r²SCAN+U can choose the wrong magnetic order, or give one to a crystal that really has none."], "caution": "The crystal's structure or ground state is in some doubt; see the notes after the results.", "structure": {"cell": {"a": 12.355, "b": 5.5, "c": 8.226}, "sites": [["Bi", "4c", 0.0911, 0.25, 0.0165], ["Mn", "4c", 0.3984, 0.25, 0.1929], ["Mn", "4c", 0.4084, 0.25, 0.7926], ["As", "4c", 0.1975, 0.25, 0.4659], ["O", "4c", 0.2373, 0.25, 0.2694], ["O", "4c", 0.306, 0.25, 0.5881], ["O", "8d", 0.0074, 0.5041, 0.8349], ["O", "8d", 0.1212, 0.503, 0.4923]], "relaxed_in": "r²SCAN+U (U = 1.7 eV on Mn)", "starting_structure": "a calculated one from the Materials Cloud three-dimensional crystals database, as copied in the data set Massive Atomic Diversity"}, "values": {"sites": {"Bi": {"Vzz_1e21_V_per_m2": -44.2, "asymmetry": 0.41, "Vzz_axis": "at 43° to its shortest bond (to O)", "isotope": "209Bi", "quadrupole_coupling_size_MHz": 451, "highest_NQR_line_MHz": 74.1}, "Mn1": {"Vzz_1e21_V_per_m2": 4.13, "asymmetry": 0.71, "isotope": "55Mn", "quadrupole_coupling_size_MHz": 32.9, "highest_NQR_line_MHz": 9.13}, "Mn2": {"Vzz_1e21_V_per_m2": 5.8, "asymmetry": 0.43, "isotope": "55Mn", "quadrupole_coupling_size_MHz": 46.3, "highest_NQR_line_MHz": 13.4}, "As": {"Vzz_1e21_V_per_m2": -1.32, "asymmetry": 0.66, "isotope": "75As", "quadrupole_coupling_size_MHz": 9.95, "highest_NQR_line_MHz": 5.32}, "O1": {"Vzz_1e21_V_per_m2": 11.7, "asymmetry": 0.38, "isotope": "17O", "quadrupole_coupling_size_MHz": 7.22, "highest_NQR_line_MHz": 2.11}, "O2": {"Vzz_1e21_V_per_m2": 13.2, "asymmetry": 0.04, "isotope": "17O", "quadrupole_coupling_size_MHz": 8.15, "highest_NQR_line_MHz": 2.44}, "O3": {"Vzz_1e21_V_per_m2": 3.95, "asymmetry": 0.72, "isotope": "17O", "quadrupole_coupling_size_MHz": 2.44, "highest_NQR_line_MHz": 0.677}, "O4": {"Vzz_1e21_V_per_m2": 12.3, "asymmetry": 0.31, "isotope": "17O", "quadrupole_coupling_size_MHz": 7.59, "highest_NQR_line_MHz": 2.24}}}, "ground_state": {"method": "r²SCAN+U", "program": "dft", "energy_above_hull_meV_per_atom": 4, "magnetic_order": "antiferromagnetic"}, "notes_on_the_results": {"notes": ["By Löwdin's projections, Bi's p orbital along the axis of Vzz holds 0.68 electrons, and the two across it 0.52 each on average. These counts move charge from anions to cations, so they compare only between sites with like neighbours, and to about 0.03 electron. In our tests an imbalance of under 0.2 electron followed the gradient poorly.", "The remaining notes are on the crystal's structure and ground state.", "The ground state's band edges weren't searched for again with spin–orbit coupling, so its gap with that may be too wide."]}, "run_times": {"this_property": ["r²SCAN+U single point with electric field gradients (40 atoms, 105 k-points, spin-polarised, 800 eV cutoff): 4.8 min on 16 vCPUs (AMD EPYC).", "r²SCAN+U single point (40 atoms, 105 k-points, spin-polarised): 98 s on 16 vCPUs (AMD EPYC).", "Together these used 1.7 vCPU-hours."]}}